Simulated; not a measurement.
{"formula": "La5RuIr2", "space_group": "Cm", "property": "optical response and colour of a metal", "method": {"name": "r²SCAN", "program": "dft", "known_error": "In our tests on 21 metals, its reflectance near 633 nm missed the measured one by 4 percentage points in the median, but by 19 to 28 in copper, TiN and AuAl₂, and in an earlier test by 38 in VN."}, "notes": ["The spectrum is that of independent particles, without local fields or spin–orbit coupling. The free electrons' damping isn't calculated, but taken as 0.1 eV. The transitions between bands are smeared by 0.1 eV, and their lifetimes, which would smooth peaks and dips, are left out.", "A reflectance is a flat surface's at normal incidence, and the colour is that of its mirror reflection in daylight. They and ε are means over polarisations. The film is free-standing and has that mean ε, and the sunlight is AM1.5G. The sphere is far smaller than the wavelength, and a value for a range is a mean over photon energy.", "r²SCAN misplaces the f levels of La, so the transitions from or to them are unreliable.", "The lowest plasmon is taken as the first energy at which ε₁ rises through zero with an ε₂ under 2, or under 5 if that zero is sharp. The strongest peak of energy loss can lie far higher. Over 8 eV ε₁ often grazes zero, so the plasmon can be many eV wide, and another zero could have counted. Its energy hasn't been tested against measurement."], "structure": {"cell": {"a": 13.074, "b": 5.782, "c": 9.11, "beta": 132.92}, "sites": [["La", "2a", 0, 0, 0], ["La", "2a", 0.1635, 0, 0.536], ["La", "2a", 0.3557, 0, 0.1443], ["La", "2a", 0.5764, 0, 0.7647], ["La", "2a", 0.7966, 0, 0.3882], ["Ru", "2a", 0.267, 0, 0.3904], ["Ir", "2a", 0.0793, 0, 0.7627], ["Ir", "2a", 0.868, 0, 0.1443]], "relaxed_in": "r²SCAN", "starting_structure": "a calculated one from the Alexandria database"}, "values": {"unscreened_plasma_energy_of_free_electrons_eV": 2.49, "least_unscreened_plasma_energy_over_polarisations_eV": 2.07, "polarisation_of_plasmon_and_onset": "in the direction in which the crystal conducts best", "lowest_plasmon_eV": 11.04, "interband_onset_eV": null, "reflectance_percent": {"450 nm": 49, "550 nm": 52, "633 nm": 53, "650 nm": 53}, "permittivity_at_633_nm": {"ε1": 1.4, "ε2": 20}, "interband_ε2": {"0.5 eV": 52, "0.75 eV": 40, "1 eV": 30, "1.25 eV": 25, "1.5 eV": 23, "2 eV": 20, "3 eV": 15, "5 eV": 6.9}, "colour_CIELAB": {"L*": 77, "a*": 1, "b*": 3, "C*": 3}, "sunlight_absorbed_by_an_opaque_piece_percent": 45, "daylight_through_a_10_nm_film_percent": 25, "width_of_hyperbolic_range_eV": 0.0, "absorption_of_a_small_sphere_in_water_um2_per_um3": {"400 to 700 nm": 15, "700 to 1350 nm": 5.4}, "mean_interband_ε2_from_800_to_2500_nm": 32}, "ground_state": {"method": "r²SCAN", "program": "dft", "energy_above_hull_meV_per_atom": 33, "magnetic_order": "none"}, "notes_on_the_results": {"notes": ["The free electrons' plasma energy is 2.49 eV (2.7 at 17° from c, 2.6 along b and 2.1 at 25° from a). The plasmon is given for light polarised in the direction in which the crystal conducts best. That polarisation's ε₁ first rises through zero at 0.89 eV, but with an ε₂ of 30 that is too damped to count as a plasmon. The lowest zero that is sharp, or has little loss, is the plasmon at 11.04 eV.", "For light polarised in the direction in which the crystal conducts best, the ε₂ of the transitions between bands is already over 1 at 0.3 eV, the lowest energy that is looked at, so no onset is given. A clear window, in which it stays under 1 just above the plasmon, is looked for only where the plasmon lies under 5 eV.", "At 633 nm, by axis, ε is −0.17 + 20i at 54° from c, 1.7 + 20i at 11° from a and 2.6 + 21i along b.", "The absorption of a small sphere of it in water has no strong, clear peak between 0.5 and 5 eV, but rises to 77 μm² per μm³ by 5 eV. The sphere's plasmon needs ε₁ near −3.5 and a small ε₂.", "From 1.95 eV to 3.26 eV, ε₁ is negative for one polarisation and positive for another, and that is the widest of several such stretches. But to count as hyperbolic it has to be larger in size than ε₂ in both, and no such range is 0.05 eV wide. Within that stretch it comes nearest at 2.68 eV, where ε is −2.3 + 15i along b and 2.5 + 15i at 25° from c."]}, "run_times": {"this_property": ["r²SCAN single point with independent-particle optics (8 atoms, 256 k-points, 128-point k-mesh for the optics, 197 bands, k·p interpolation between the k-points): 3.1 min on 4 vCPUs (AMD EPYC)."]}}